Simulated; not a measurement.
{"formula": "Sr2NdCu2NbO8", "space_group": "I4/mcm", "property": "surface energy and band edges", "of": {"face": "(0 0 1)", "terminations": ["Cu, with 2 O at 0.14 Å beneath it as cut", "Sr, with O at 0.37 Å beneath it as cut"]}, "method": {"name": "r²SCAN on a slab", "program": "our DFT code"}, "notes": ["The cut breaks 26.6 Sr–O (2.77 to 2.79 Å) and 6.6 Cu–O (2.22 Å) bonds per nm², for the two new faces together.", "The slab's two sides differ, so its energy and stress are their means, and any pair of numbers is in the order of the terminations.", "The slab is bare and stoichiometric. A learned potential (PET-OMat) chose its cut.", "The remaining notes are on the crystal's structure and ground state.", "Nd is calculated as trivalent, with its 4f electrons held in the core, so their moment and levels are left out. Its PAW file is pslibrary's, regenerated with an added f projector that was set by agreement with VASP.", "r²SCAN can choose the wrong magnetic order, or give one to a crystal that really has none."], "caution": "Some of these results are doubtful; see the notes after them.", "structure": {"cell": {"a": 5.487, "c": 23.42}, "sites": [["Sr", "8g", 0, 0.5, 0.099], ["Nd", "4b", 0, 0.5, 0.25], ["Cu", "8f", 0, 0, 0.1779], ["Nb", "4c", 0, 0, 0], ["O", "8f", 0, 0, 0.0832], ["O", "8h", 0.1852, 0.6852, 0], ["O", "16l", 0.2484, 0.7484, 0.3162]], "relaxed_in": "r²SCAN", "starting_structure": "a calculated one from the Open Quantum Materials Database", "slab": {"atoms": 56, "thickness_A": 23.4, "surface_cell": {"a": 5.49, "b": 5.49, "gamma": 90.0}}}, "values": {"mean_surface_energy_J_per_m2": null, "ionisation_energy_eV": null, "electron_affinity_eV": null}, "ground_state": {"method": "r²SCAN", "program": "our DFT code", "energy_above_hull_meV_per_atom": 0, "magnetic_order_without_4f_moments": "antiferromagnetic"}, "notes_on_the_results": {"notes": ["As cut, the slab seems to have an electric field inside, from a polar cut or from charge that passes between its sides, and it wasn't relaxed. Another termination of this face needn't have one. Such a field tilts a slab's levels, and makes its energy depend on its thickness. So its figures are unreliable, and none is given as a value.", "The remaining notes are on the crystal's structure and ground state.", "Without a U, the gap in r²SCAN of a compound with moments on an open d shell can be several times too narrow."], "on_the_method": {"known_error": "None applies, since it gives no value."}}, "run_times": {"this_property": ["The learned potential PET-OMat, first guess at the structure, which DFT may not use (28 atoms): 9 s on 4 vCPUs (AMD EPYC).", "The learned potential PET-OMat, screening and relaxations of candidate slabs, 6 runs: from 89 s (at most 96 atoms, 1 face) to 5.4 min (at most 200 atoms, 6 faces) on 16 vCPUs, summing to 18 min.", "Our DFT code, r²SCAN relaxation in a fixed cell, 4 runs (6 k-points, spin-polarised, cell with vacuum): from 2.4 min (84 atoms, 7 steps) to 5.7 min (168 atoms, 7 steps) on 16 vCPUs (AMD EPYC), summing to 17 min.", "Our DFT code, r²SCAN single point, 20 runs (spin-polarised): from 33 s (28 atoms, 126 k-points) to 8.8 min (140 atoms, 12 k-points, cell with vacuum) on 16 vCPUs (AMD EPYC), summing to 71 min.", "Our DFT code, r²SCAN single point, 2 runs (140 atoms, spin-polarised, cell with vacuum): 12 min (35 k-points) and 23 min (40 k-points) on 32 vCPUs (Intel Xeon).", "Our DFT code, r²SCAN single point with band energies, 3 runs (spin-polarised): from 11 s (28 atoms, 64 k-points, bands at 1 k-point) to 13 min (168 atoms, 8 k-points, bands at 17 k-points, cell with vacuum) on 16 vCPUs (AMD EPYC), summing to 21 min.", "Our DFT code, r²SCAN single point with band energies (28 atoms, 25 k-points, bands at 1 k-point, spin-polarised): 16 s on 4 vCPUs (AMD EPYC).", "Our DFT code, HSE06 single point with band energies (28 atoms, 25 k-points, bands at 3 k-points, spin-polarised): 9.9 min on 16 vCPUs (AMD EPYC).", "Our DFT code, HSE06 single point (112 atoms, 3 k-points, spin-polarised, cell with vacuum): 5.0 h on 32 vCPUs (Intel Xeon).", "Together these used 215 vCPU-hours.", "These runs were for 6 cuts of its faces together."]}}